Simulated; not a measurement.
{"formula": "Ti2IrPt", "space_group": "P4/mmm", "property": "electric field gradients and quadrupole couplings", "method": {"name": "r²SCAN", "program": "dft", "known_error": "These runs use the DFT code's usual PAW data, as the ground state did."}, "notes": ["The gradients are for atoms at rest. Vzz is the tensor's principal value of largest size. A coupling is the size of eQVzz/h, for the isotope's tabulated quadrupole moment Q (Stone, IAEA, INDC(NDS)-0833, 2021).", "Spin–orbit coupling is left out, which can move the gradients at and beside Ir and Pt. In our tests it moved some heavy elements' by next to nothing, and Bi's in Bi₂Se₃ by over half.", "We haven't compared a gradient at Pt with measurement, so the known error doesn't cover it.", "The gradients are those of the magnetic state, whose order, uneven filling of the orbitals or slight distortion can give a site a gradient or an asymmetry that the structure's symmetry forbids. Where it makes a site's atoms differ, the largest is given. An NQR line leaves out the hyperfine field of that order, which would split it."], "caution": "Some of these results are doubtful; see the notes after them.", "values": {"sites": {"Ti": {"Vzz_1e21_V_per_m2": 0.18, "asymmetry": 0.0, "isotope": "49Ti", "quadrupole_coupling_size_MHz": 1.06, "highest_NQR_line_MHz": 0.228}, "Ir": {"Vzz_1e21_V_per_m2": 5.0, "asymmetry": 0.0, "Vzz_axis": "along c", "isotope": "191Ir", "quadrupole_coupling_size_MHz": 98.6, "highest_NQR_line_MHz": 49.3}, "Pt": {"Vzz_1e21_V_per_m2": 0.14, "asymmetry": 0.0}}}, "structure": {"cell": {"a": 2.865, "c": 7.385}, "sites": [["Ti", "2g", 0, 0, 0.2393], ["Ir", "1c", 0.5, 0.5, 0], ["Pt", "1d", 0.5, 0.5, 0.5]], "relaxed_in": "r²SCAN", "starting_structure": "a calculated one from the Alexandria database"}, "ground_state": {"method": "r²SCAN", "program": "dft", "energy_above_hull_meV_per_atom": 26, "magnetic_order": "antiferromagnetic"}, "notes_on_the_results": {"notes": ["By Löwdin's projections in the DFT code, Ir's d orbitals hold 7.97 electrons, and dxy + dx²−y² − (dxz + dyz)/2 − dz² is −0.05, with z along the axis of Vzz. These counts move charge from anions to cations, so they compare only between sites with like neighbours, and to about 0.03 electron. A positive imbalance makes Vzz more positive, but uneven p orbitals, which aren't counted, often outweigh it.", "The gradient at Pt is what is left of large parts that cancel.", "The gradient at Ir is less sure than the known error says.", "At Ti and Pt, a coarser mesh of k-points may change the gradient by up to a quarter, or by 0.04 × 10²¹ V/m² where it is small.", "The remaining notes are on the crystal's structure and ground state.", "DFT often gives a metal weak moments that the real one lacks, so this one's may not be real."]}, "run_times": {"this_property": ["r²SCAN single point with electric field gradients (4 atoms, 16,820 k-points, spin-polarised): 97 s on 16 vCPUs (Intel Xeon).", "r²SCAN single point with electric field gradients on a coarser k-mesh as a check (4 atoms, 6,272 k-points, spin-polarised): 1.8 min on 4 vCPUs (Intel Xeon).", "r²SCAN single point (4 atoms, 3,468 k-points, spin-polarised): 1.8 min on 4 vCPUs (AMD EPYC).", "Together these used 40 vCPU-minutes."]}}